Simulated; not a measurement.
{"material": "Bi(0001) on BaSO₄(001) (baryte structure)", "family": "metal films on oxides and halides", "design": {"metal": "Bi(0001)", "substrate": "BaSO4(001)"}, "interface": "Bi(0001) on BaSO₄(001) (baryte structure)", "metal_structure": "α-arsenic", "model": "A clean film on a clean face, at 0 K. It is strained to a common cell with at least six of its atoms to a layer, and never to a smaller one or a multiple of that, even where the two lattices match, so it usually meets the face at many different sites. The work of adhesion is the work to part them, or twice the metal's surface energy if that is less. The contact angle follows from it by the Young–Dupré equation.", "method": "r²SCAN+rVV10 with PAW at 450 eV, in the DFT code. The learned potential PET-MAD searched for the face's reconstruction and the film's placing, and DFT relaxed the lowest that it found, with the ceramic's lower half held and the film's outer layers rigid. There is no dipole correction. Each material's crystal and surface energy, and an insulator's band edges, were calculated once beforehand, and aren't among this design's timed runs.", "check_against_measurements": {"summary": "The work of adhesion was compared with published wetting, mostly read at second hand (Harding 1970, Ogino 1973, Li 1992, Gladkikh 2015, and others). Nearly all is of liquid drops, whose works were divided by 0.78, the median ratio of the liquids' measured tensions to the calculated surface energies. On 46 pairs, changes were 0.73 J/m² off, against 0.84 for predicting none, but changes of substrate alone were no better than predicting none, and Fe, Co and Ni on silica came out about 1 J/m² too low. So the least change is supported only for a change of metal. A single contact angle, fitted to all pairs, does better, at 0.60. Pairs that reacted in the laboratory were left out, though some are allowed here, such as Ti on MgO. The angle was not scored, and the height and the barrier are unchecked. Three pairs that were found later, on Y₂O₃ and BaTiO₃, were missed by 0.4 to 0.6 J/m², and leave those figures nearly as they are. Only 16 of the listed crystals were compared, so the rest are unchecked, as are films of Sb, Bi and compounds.", "properties": {"work of adhesion": {"bar": "missed, with an error in a change of 0.73 J/m² where at most 0.45 was allowed, and 73% of signs right where 80% were needed", "least_change_taken_as_resolved": "0.8 J/m²"}}, "failed": {"a work of adhesion's change between two substrates": "an error in a change of 0.68 J/m², against a bar of 0.45 and 0.60 for predicting no change"}}, "warnings": ["There is no spin–orbit coupling, which weakens the bonds of metallic bismuth, and lowers the conduction edge of a compound of lead or bismuth."], "work_of_adhesion_J_per_m2": 0.23, "work_to_part_J_per_m2": 0.23, "work_to_part_before_sides_relax_J_per_m2": 0.24, "work_to_part_by_PET_MAD_J_per_m2": 0.12, "given_back_as_sides_relax_J_per_m2": {"film": 0.01, "ceramic": 0.01}, "contact_angle_degrees": 104, "metal_surface_energy_J_per_m2": 0.31, "ceramic_surface_energy_mean_of_both_faces_J_per_m2": 0.53, "first_layer_above_highest_ceramic_atom_angstrom": 2.65, "first_layer_to_nearest_ceramic_atom": {"Bi–O": {"least_angstrom": 3.15, "mean_angstrom": 3.51, "film_atoms": 8, "film_atoms_near_the_least": 4, "near_means_within_angstrom": 0.35}, "Bi–Ba": {"least_angstrom": 3.84, "mean_angstrom": 4.45, "film_atoms": 8, "film_atoms_near_the_least": 4, "near_means_within_angstrom": 0.35}, "Bi–S": {"least_angstrom": 3.78, "mean_angstrom": 4.47, "film_atoms": 8, "film_atoms_near_the_least": 1, "near_means_within_angstrom": 0.35}}, "in_the_top_angstrom_of_a_cell_of_the_bare_face": "3 O, 1 Ba and 1 S", "area_angstrom2": 143.5, "film_principal_strains": [0.036, -0.0214], "angle_as_laid_between_film_shortest_in_plane_bond_and_face_shortest_repeat_degrees": 28.6, "k_mesh": [3, 2, 1], "electron_barrier_with_HSE06_edges_eV": 4.26, "ceramic_HSE06_gap_on_its_mesh_eV": 8.26, "barrier_range_over_the_middle_atoms_eV": 0.12, "barrier_definition": "The bulk's HSE06 conduction edge, lined up on the electrostatic potential at the slab's middle atoms, less the slab's r²SCAN+rVV10 Fermi level. The range is the span of those atoms' line-ups. That span is between single sites of a thin, relaxed slab, and isn't the mean's error. In 173 test designs the innermost atoms alone moved the mean by at most about 0.25 eV.", "bulk_HSE06_and_r2SCAN_edges_seconds_on_16_CPUs": 94, "crystals": ["BaSO₄ is indexed in Pnma, with a = 8.848 Å, b = 5.408 Å, c = 7.126 Å, as DFT relaxed it. It started from the Crystallography Open Database's entry 8107510, which PET-MAD relaxed first.", "Bi is indexed in R-3m, with a = 4.521 Å, c = 12.034 Å, as DFT relaxed it. It started from the Crystallography Open Database's entry 9009658, which PET-MAD relaxed first."], "structure_relaxed_by_PET_MAD": {"cell_angstrom": [[-8.848, 0.0, 0.0], [0.0, -16.224, 0.0], [0.0, 0.0, 37.075]], "elements": ["O", "O", "O", "O", "O", "O", "Ba", "Ba", "Ba", "O", "O", "O", "O", "O", "O", "S", "S", "S", "S", "S", "S", "O", "O", "O", "O", "O", "O", "Ba", "Ba", "Ba", "O", "O", "O", "O", "O", "O", "O", "O", "O", "O", "O", "O", "Ba", "Ba", "Ba", "O", "O", "O", "O", "O", "O", "S", "S", "S", "S", "S", "S", "O", "O", "O", "O", "O", "O", "Ba", "Ba", "Ba", "O", "O", "O", "O", "O", "O", "O", "O", "O", "O", "O", "O", "Ba", "Ba", "Ba", "O", "O", "O", "O", "O", "O", "S", "S", "S", "S", "S", "S", "O", "O", "O", "O", "O", "O", "Ba", "Ba", "Ba", "O", "O", "O", "O", "O", "O", "O", "O", "O", "O", "O", "O", "Ba", "Ba", "Ba", "O", "O", "O", "O", "O", "O", "S", "S", "S", "S", "S", "S", "O", "O", "O", "O", "O", "O", "Ba", "Ba", "Ba", "O", "O", "O", "O", "O", "O", "Bi", "Bi", "Bi", "Bi", "Bi", "Bi", "Bi", "Bi", "Bi", "Bi", "Bi", "Bi", "Bi", "Bi", "Bi", "Bi", "Bi", "Bi", "Bi", "Bi", "Bi", "Bi", "Bi", "Bi", "Bi", "Bi", "Bi", "Bi", "Bi", "Bi", "Bi", "Bi", "Bi", "Bi", "Bi", "Bi", "Bi", "Bi", "Bi", "Bi", "Bi", "Bi", "Bi", "Bi", "Bi", "Bi", "Bi", "Bi"], "positions_angstrom": [[-7.122, -9.705, 5.5], [-7.122, -4.297, 5.5], [-7.122, -15.113, 5.5], [-0.708, -9.938, 5.826], [-0.708, -4.53, 5.826], [-0.708, -15.346, 5.826], [-6.027, -6.941, 6.414], [-6.027, -1.533, 6.414], [-6.027, -12.349, 6.414], [-3.839, -10.748, 6.521], [-3.839, -5.34, 6.521], [-3.839, -16.156, 6.521], [-3.685, -8.31, 6.386], [-3.685, -2.902, 6.386], [-3.685, -13.718, 6.386], [-8.257, -9.703, 6.445], [-8.257, -4.295, 6.445], [-8.257, -15.111, 6.445], [-3.863, -9.478, 7.285], [-3.863, -4.07, 7.285], [-3.863, -14.886, 7.285], [-8.02, -10.789, 7.463], [-8.02, -5.381, 7.463], [-8.02, -16.197, 7.463], [-8.248, -8.393, 7.187], [-8.248, -2.985, 7.187], [-8.248, -13.801, 7.187], [-1.658, -6.74, 7.543], [-1.658, -1.332, 7.543], [-1.658, -12.148, 7.543], [-5.173, -9.342, 7.966], [-5.173, -3.934, 7.966], [-5.173, -14.75, 7.966], [-2.744, -9.494, 8.265], [-2.744, -4.086, 8.265], [-2.744, -14.902, 8.265], [-6.094, -6.755, 9.077], [-6.094, -1.347, 9.077], [-6.094, -12.162, 9.077], [-3.669, -6.796, 9.445], [-3.669, -1.388, 9.445], [-3.669, -12.204, 9.445], [-7.23, -9.484, 9.808], [-7.23, -4.077, 9.808], [-7.23, -14.892, 9.808], [-0.738, -5.544, 10.01], [-0.738, -0.136, 10.01], [-0.738, -10.952, 10.01], [-0.707, -7.947, 10.0], [-0.707, -2.539, 10.0], [-0.707, -13.355, 10.0], [-4.996, -6.772, 10.074], [-4.996, -1.364, 10.074], [-4.996, -12.179, 10.074], [-0.574, -6.747, 10.877], [-0.574, -1.339, 10.877], [-0.574, -12.155, 10.877], [-5.129, -5.561, 10.929], [-5.129, -0.153, 10.929], [-5.129, -10.969, 10.929], [-5.162, -7.97, 10.94], [-5.162, -2.562, 10.94], [-5.162, -13.378, 10.94], [-2.798, -9.446, 11.076], [-2.798, -4.038, 11.076], [-2.798, -14.854, 11.076], [-8.092, -6.733, 11.498], [-8.092, -1.325, 11.498], [-8.092, -12.141, 11.498], [-1.666, -6.76, 11.875], [-1.666, -1.352, 11.875], [-1.666, -12.168, 11.875], [-7.256, -9.437, 12.644], [-7.224, -4.021, 12.673], [-7.243, -14.826, 12.672], [-0.825, -9.482, 13.074], [-0.801, -4.068, 13.043], [-0.816, -14.888, 13.065], [-6.097, -6.777, 13.407], [-6.098, -1.361, 13.414], [-6.103, -12.179, 13.412], [-3.768, -10.659, 13.596], [-3.766, -5.254, 13.596], [-3.766, -16.063, 13.588], [-3.732, -8.245, 13.587], [-3.743, -2.84, 13.58], [-3.742, -13.65, 13.594], [-8.326, -9.463, 13.662], [-8.32, -4.053, 13.666], [-8.328, -14.867, 13.675], [-3.907, -9.446, 14.446], [-3.875, -4.041, 14.448], [-3.889, -14.856, 14.449], [-8.145, -10.672, 14.52], [-8.153, -5.266, 14.523], [-8.148, -16.081, 14.526], [-8.184, -8.265, 14.544], [-8.194, -2.861, 14.561], [-8.203, -13.676, 14.574], [-1.658, -6.744, 14.69], [-1.665, -1.319, 14.67], [-1.667, -12.118, 14.681], [-5.238, -9.422, 15.067], [-5.172, -4.021, 15.138], [-5.2, -14.846, 15.113], [-2.819, -9.463, 15.458], [-2.738, -4.048, 15.409], [-2.771, -14.876, 15.431], [-6.098, -6.73, 16.31], [-6.122, -1.341, 16.331], [-6.092, -12.15, 16.316], [-3.671, -6.796, 16.682], [-3.692, -1.49, 16.651], [-3.667, -12.305, 16.686], [-7.195, -9.494, 16.98], [-7.211, -4.098, 16.979], [-7.202, -14.915, 16.994], [-0.806, -5.486, 17.141], [-0.823, -0.089, 17.082], [-0.798, -10.932, 17.091], [-0.6, -7.889, 17.373], [-0.586, -2.464, 17.54], [-0.523, -13.275, 17.669], [-5.01, -6.744, 17.322], [-5.011, -1.362, 17.32], [-5.002, -12.169, 17.326], [-0.584, -6.596, 18.136], [-0.62, -1.106, 18.17], [-0.56, -11.886, 18.232], [-5.102, -5.502, 18.134], [-5.045, -0.094, 18.096], [-5.042, -10.902, 18.096], [-5.171, -7.947, 18.179], [-5.195, -2.535, 18.217], [-5.205, -13.343, 18.22], [-2.834, -9.33, 18.115], [-2.884, -3.968, 18.044], [-2.861, -14.714, 18.07], [-8.136, -6.383, 18.781], [-8.206, -0.802, 18.851], [-8.134, -11.533, 18.864], [-1.721, -6.606, 19.086], [-1.794, -1.039, 19.081], [-1.712, -11.781, 19.161], [-13.87, -9.327, 21.746], [-9.46, -9.32, 21.72], [-11.676, -5.256, 21.825], [-13.884, -1.241, 21.733], [-7.236, -5.283, 21.698], [-9.421, -1.231, 21.814], [-11.687, -13.404, 21.83], [-7.253, -13.4, 21.683], [-11.66, -10.69, 23.337], [-7.249, -10.742, 23.269], [-9.423, -6.652, 23.31], [-11.672, -2.563, 23.376], [-13.912, -6.663, 23.341], [-7.2, -2.646, 23.354], [-9.423, -14.755, 23.352], [-13.938, -14.8, 23.338], [-13.878, -12.297, 25.951], [-9.454, -12.297, 25.951], [-11.666, -8.241, 25.951], [-13.878, -4.185, 25.951], [-7.242, -8.241, 25.951], [-9.454, -4.185, 25.951], [-11.666, -0.129, 25.951], [-7.242, -0.129, 25.951], [-13.878, -9.593, 27.564], [-9.454, -9.593, 27.564], [-11.666, -5.537, 27.564], [-13.878, -1.481, 27.564], [-7.242, -5.537, 27.564], [-9.454, -1.481, 27.564], [-11.666, -13.649, 27.564], [-7.242, -13.649, 27.564], [-11.666, -10.945, 29.962], [-7.242, -10.945, 29.962], [-9.454, -6.889, 29.962], [-11.666, -2.833, 29.962], [-13.878, -6.889, 29.962], [-7.242, -2.833, 29.962], [-9.454, -15.001, 29.962], [-13.878, -15.001, 29.962], [-13.878, -12.297, 31.575], [-9.454, -12.297, 31.575], [-11.666, -8.241, 31.575], [-13.878, -4.185, 31.575], [-7.242, -8.241, 31.575], [-9.454, -4.185, 31.575], [-11.666, -0.129, 31.575], [-7.242, -0.129, 31.575]]}, "structure_relaxed_by_DFT": {"cell_angstrom": [[-8.848, 0.0, 0.0], [0.0, -16.224, 0.0], [0.0, 0.0, 37.075]], "elements": ["O", "O", "O", "O", "O", "O", "Ba", "Ba", "Ba", "O", "O", "O", "O", "O", "O", "S", "S", "S", "S", "S", "S", "O", "O", "O", "O", "O", "O", "Ba", "Ba", "Ba", "O", "O", "O", "O", "O", "O", "O", "O", "O", "O", "O", "O", "Ba", "Ba", "Ba", "O", "O", "O", "O", "O", "O", "S", "S", "S", "S", "S", "S", "O", "O", "O", "O", "O", "O", "Ba", "Ba", "Ba", "O", "O", "O", "O", "O", "O", "O", "O", "O", "O", "O", "O", "Ba", "Ba", "Ba", "O", "O", "O", "O", "O", "O", "S", "S", "S", "S", "S", "S", "O", "O", "O", "O", "O", "O", "Ba", "Ba", "Ba", "O", "O", "O", "O", "O", "O", "O", "O", "O", "O", "O", "O", "Ba", "Ba", "Ba", "O", "O", "O", "O", "O", "O", "S", "S", "S", "S", "S", "S", "O", "O", "O", "O", "O", "O", "Ba", "Ba", "Ba", "O", "O", "O", "O", "O", "O", "Bi", "Bi", "Bi", "Bi", "Bi", "Bi", "Bi", "Bi", "Bi", "Bi", "Bi", "Bi", "Bi", "Bi", "Bi", "Bi", "Bi", "Bi", "Bi", "Bi", "Bi", "Bi", "Bi", "Bi", "Bi", "Bi", "Bi", "Bi", "Bi", "Bi", "Bi", "Bi", "Bi", "Bi", "Bi", "Bi", "Bi", "Bi", "Bi", "Bi", "Bi", "Bi", "Bi", "Bi", "Bi", "Bi", "Bi", "Bi"], "positions_angstrom": [[-7.122, -9.705, 5.5], [-7.122, -4.297, 5.5], [-7.122, -15.113, 5.5], [-0.708, -9.938, 5.826], [-0.708, -4.53, 5.826], [-0.708, -15.346, 5.826], [-6.027, -6.941, 6.414], [-6.027, -1.533, 6.414], [-6.027, -12.349, 6.414], [-3.839, -10.748, 6.521], [-3.839, -5.34, 6.521], [-3.839, -16.156, 6.521], [-3.685, -8.31, 6.386], [-3.685, -2.902, 6.386], [-3.685, -13.718, 6.386], [-8.257, -9.703, 6.445], [-8.257, -4.295, 6.445], [-8.257, -15.111, 6.445], [-3.863, -9.478, 7.285], [-3.863, -4.07, 7.285], [-3.863, -14.886, 7.285], [-8.02, -10.789, 7.463], [-8.02, -5.381, 7.463], [-8.02, -16.197, 7.463], [-8.248, -8.393, 7.187], [-8.248, -2.985, 7.187], [-8.248, -13.801, 7.187], [-1.658, -6.74, 7.543], [-1.658, -1.332, 7.543], [-1.658, -12.148, 7.543], [-5.173, -9.342, 7.966], [-5.173, -3.934, 7.966], [-5.173, -14.75, 7.966], [-2.744, -9.494, 8.265], [-2.744, -4.086, 8.265], [-2.744, -14.902, 8.265], [-6.094, -6.755, 9.077], [-6.094, -1.347, 9.077], [-6.094, -12.162, 9.077], [-3.669, -6.796, 9.445], [-3.669, -1.388, 9.445], [-3.669, -12.204, 9.445], [-7.23, -9.484, 9.808], [-7.23, -4.077, 9.808], [-7.23, -14.892, 9.808], [-0.738, -5.544, 10.01], [-0.738, -0.136, 10.01], [-0.738, -10.952, 10.01], [-0.707, -7.947, 10.0], [-0.707, -2.539, 10.0], [-0.707, -13.355, 10.0], [-4.996, -6.772, 10.074], [-4.996, -1.364, 10.074], [-4.996, -12.179, 10.074], [-0.574, -6.747, 10.877], [-0.574, -1.339, 10.877], [-0.574, -12.155, 10.877], [-5.129, -5.561, 10.929], [-5.129, -0.153, 10.929], [-5.129, -10.969, 10.929], [-5.162, -7.97, 10.94], [-5.162, -2.562, 10.94], [-5.162, -13.378, 10.94], [-2.798, -9.446, 11.076], [-2.798, -4.038, 11.076], [-2.798, -14.854, 11.076], [-8.092, -6.733, 11.498], [-8.092, -1.325, 11.498], [-8.092, -12.141, 11.498], [-1.666, -6.76, 11.875], [-1.666, -1.352, 11.875], [-1.666, -12.168, 11.875], [-7.212, -9.447, 12.606], [-7.188, -4.039, 12.622], [-7.195, -14.838, 12.619], [-0.784, -9.476, 13.0], [-0.765, -4.068, 12.974], [-0.77, -14.889, 12.978], [-6.065, -6.775, 13.411], [-6.062, -1.359, 13.416], [-6.07, -12.169, 13.414], [-3.735, -10.658, 13.564], [-3.736, -5.252, 13.564], [-3.735, -16.058, 13.546], [-3.705, -8.25, 13.555], [-3.705, -2.844, 13.542], [-3.714, -13.649, 13.549], [-8.297, -9.462, 13.612], [-8.29, -4.056, 13.609], [-8.293, -14.869, 13.609], [-3.884, -9.448, 14.42], [-3.862, -4.038, 14.417], [-3.87, -14.853, 14.41], [-8.132, -10.665, 14.477], [-8.136, -5.26, 14.477], [-8.128, -16.076, 14.469], [-8.157, -8.261, 14.484], [-8.163, -2.857, 14.489], [-8.174, -13.673, 14.496], [-1.645, -6.744, 14.686], [-1.646, -1.325, 14.659], [-1.648, -12.133, 14.693], [-5.225, -9.426, 15.02], [-5.182, -4.01, 15.058], [-5.193, -14.842, 15.047], [-2.809, -9.464, 15.438], [-2.755, -4.048, 15.403], [-2.767, -14.869, 15.399], [-6.124, -6.715, 16.224], [-6.182, -1.323, 16.239], [-6.137, -12.141, 16.235], [-3.696, -6.804, 16.543], [-3.746, -1.455, 16.488], [-3.708, -12.294, 16.55], [-7.213, -9.454, 16.966], [-7.222, -4.078, 16.939], [-7.223, -14.872, 16.95], [-0.824, -5.453, 17.109], [-0.843, -0.03, 16.998], [-0.826, -10.852, 17.035], [-0.683, -7.873, 17.157], [-0.651, -2.433, 17.264], [-0.635, -13.247, 17.35], [-5.013, -6.725, 17.214], [-5.041, -1.337, 17.196], [-5.023, -12.153, 17.222], [-0.609, -6.639, 18.013], [-0.652, -1.128, 18.002], [-0.599, -11.924, 18.066], [-5.08, -5.47, 18.005], [-5.067, -0.073, 17.973], [-5.052, -10.882, 17.983], [-5.172, -7.911, 18.09], [-5.198, -2.512, 18.092], [-5.209, -13.319, 18.125], [-2.842, -9.306, 18.151], [-2.872, -3.9, 18.097], [-2.876, -14.703, 18.092], [-8.132, -6.531, 18.619], [-8.224, -0.915, 18.682], [-8.138, -11.705, 18.681], [-1.719, -6.692, 18.985], [-1.826, -1.12, 18.906], [-1.726, -11.88, 19.021], [-13.879, -9.364, 21.608], [-9.44, -9.36, 21.588], [-11.676, -5.275, 21.75], [-13.867, -1.298, 21.665], [-7.225, -5.291, 21.624], [-9.411, -1.317, 21.781], [-11.684, -13.48, 21.736], [-7.233, -13.49, 21.581], [-11.654, -10.733, 23.215], [-7.243, -10.802, 23.164], [-9.418, -6.71, 23.224], [-11.682, -2.627, 23.36], [-13.908, -6.715, 23.256], [-7.179, -2.692, 23.34], [-9.413, -14.814, 23.295], [-13.921, -14.861, 23.282], [-13.871, -12.255, 25.725], [-9.447, -12.255, 25.725], [-11.659, -8.199, 25.725], [-13.871, -4.143, 25.725], [-7.235, -8.199, 25.725], [-9.447, -4.143, 25.725], [-11.659, -0.087, 25.725], [-7.235, -0.087, 25.725], [-13.871, -9.551, 27.338], [-9.447, -9.551, 27.338], [-11.659, -5.495, 27.338], [-13.871, -1.439, 27.338], [-7.235, -5.495, 27.338], [-9.447, -1.439, 27.338], [-11.659, -13.607, 27.338], [-7.235, -13.607, 27.338], [-11.659, -10.903, 29.736], [-7.235, -10.903, 29.736], [-9.447, -6.847, 29.736], [-11.659, -2.791, 29.736], [-13.871, -6.847, 29.736], [-7.235, -2.791, 29.736], [-9.447, -14.959, 29.736], [-13.871, -14.959, 29.736], [-13.871, -12.255, 31.349], [-9.447, -12.255, 31.349], [-11.659, -8.199, 31.349], [-13.871, -4.143, 31.349], [-7.235, -8.199, 31.349], [-9.447, -4.143, 31.349], [-11.659, -0.087, 31.349], [-7.235, -0.087, 31.349]]}, "run_times": ["search of a film's placings with PET-MAD (192 atoms): 195 s on 16 vCPUs (AMD EPYC).", "r²SCAN+rVV10 relaxation of a slab, 5 runs (48 to 192 atoms): 80 to 929 s each on 16 vCPUs (AMD EPYC, Intel Xeon).", "r²SCAN+rVV10 levels of a slab (192 atoms): 170 s on 16 vCPUs (AMD EPYC)."]}